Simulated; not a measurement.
{"step": "MoH(cyclo[CCHCHCHCH])(CO)3* → MoH(CO)3* + cyclo[CCHCHCHCH]*", "face": "Mo(110)", "about": "Part of a network of reactions for the thermal atomic layer deposition of Mo on itself. The slab was cut from the crystal at rev-vdW-DF2's lattice (a = 3.149 Å), and is 6.7 Å thick, with its lowest 50% of atoms held. In rev-vdW-DF2's tests of this slab with Cl, CO and an adatom, a finer k-mesh than the energies' moved an energy of adsorption by up to 0.03 eV (1.5%), a wider cell (where the site was the same) by 0.02 eV (0.8%), and more held layers by 0.02 eV (0.9%), where the percentages are of those energies' mean size. ", "method": "Plane-wave PAW DFT in our DFT code. rev-vdW-DF2 made the structures and vibrations, from starts that learned potentials proposed, and r²SCAN+rVV10, optB88-vdW and RPBE are single points on those structures. optB88-vdW is close kin to rev-vdW-DF2, so their agreement shows little, and RPBE has no dispersion, so it binds large fragments too weakly. A star marks what is adsorbed. Each fragment is alone in its cell on a clean face, where a film that grows is crowded and rough. Energies are electronic, with no zero-point energy unless they say so. The slab is Mo100, with its lowest 50 atoms held, in a cell of 1.75 nm² by 25 Å, with a dipole correction. Its k-mesh is 2×2 shifted for structures and 3×3 for energies, which are extrapolated from a Gaussian smearing of 0.2 eV. Each energy had a search for lower electronic states. rev-vdW-DF2's also tested for a magnet, and the other methods have spin only where it found one. Wavenumbers are with the slab held still, so by the reduced mass the stretch of a bond to one of its atoms is too low, by up to about half where that atom is much the lighter. Reactants and products are each at their lowest found, and apart, from runs that aren't among those timed here. Atoms count as bonded within 1.22 times the sum of their covalent radii plus 0.1 Å, and hollows of different stacking aren't told apart.", "search": "The learned potential PET-MAD began 32 scans, and refined the lowest, which it also tried at 24 other places. Another learned potential climbed from 32 copies of the lowest tops. DFT tried 1 of the lowest paths, and a lower one may exist. Moves between sites and conformers are taken to be faster than the step. One calculator jumped between all these structures, which is the likely cause of any warning on its trajectory's energy.", "known_errors": ["Against 15 barriers of small molecules on Ru, Rh, Ir and NiAl, derived from measurements (three are those of functionals that match molecular beams, one of them RPBE), the mean absolute error was 0.41 eV (46% of the mean size) in rev-vdW-DF2, 0.50 (55%) in r²SCAN+rVV10, 0.35 (39%) in optB88-vdW and 0.16 (18%) in RPBE. On average rev-vdW-DF2 put the 7 from the gas 0.56 eV (77%) too low, the 5 splittings on the surface 0.29 eV (31%) too low and the 3 recombinations 0.28 eV (22%) too high. In rev-vdW-DF2, 29 differences between them of over 0.2 eV (0.87 on average) were 58% off, and 86% had the right sign. So rev-vdW-DF2 missed our pass mark (0.2 eV and 25%, with differences under 50% off and 85% right in sign). RPBE met it. Trends between faces are barely tested. No measured case had a halogen, a precursor or a large ligand, or was on Mo or a silicide.", "In all 26 whole reactions that were checked against tabulated enthalpies (of metal halides, carbonyls and RuO₄), all four methods put the way from the gaseous precursor to the film too far uphill, by a mean 1.6 to 1.9 eV a molecule (47% to 57% of the mean size). Their spread doesn't show this error, and how it's shared among the steps is unknown.", "A random 162 steps were searched again on PET-MAD alone, about three times as hard and from another seed. In rev-vdW-DF2 its top was over 0.1 eV lower (about 14% of a typical barrier) in 24, and that much higher in 11. Only 10 of the lower ones were converged saddles that lead to the products, and those were at most 0.5 eV lower.", "As a test of the program alone, VASP made r²SCAN+rVV10 single points on the same structures for 1099 steps of smaller fragments without spin. Its barriers differed from our DFT code's by a mean 0.004 eV (0.6% of their mean size), and by at most 0.03."], "outcome": "The top is a saddle that was converged on DFT's forces, with a negative curvature along its mode. DFT relaxations from its two sides gave the structures before and after it. Those could stop at 0.05 eV/Å, so either may be a shelf and no true minimum.", "top_above_the_reactants_eV": {"rev-vdW-DF2": 0.74, "r²SCAN+rVV10": 0.78, "optB88-vdW": 0.7, "RPBE": 0.62, "range": "0.16 eV, 23% of their mean size (0.08 eV without RPBE)"}, "reaction_energy_eV": {"rev-vdW-DF2": -0.47, "r²SCAN+rVV10": -0.67, "optB88-vdW": -0.42, "RPBE": -0.39, "range": "0.28 eV, 57% of their mean size (0.25 eV without RPBE)", "signs": "agree"}, "rates": {"about": "By transition-state theory, at kT/h over the highest in free energy of the top and the two sides, with no tunnelling, diffusion or count of equivalent paths. Where two fragments meet, a constant is per site, and is to be multiplied by both coverages. The adsorbate's atoms vibrate harmonically on a rigid slab, with imaginary modes and those under 50 cm⁻¹ raised to that, which understates the entropy of what is loosely bound.", "°C": [200, 300, 400], "forward": {"rev-vdW-DF2_zero_point_change_to_the_top_eV": -0.02, "rev-vdW-DF2_prefactor_over_the_top_at_300_°C_per_s": "1.3e+13", "log10_rate_constant_per_s": {"rev-vdW-DF2": [5.4, 6.7, 7.7], "r²SCAN+rVV10": [5.0, 6.4, 7.4], "optB88-vdW": [5.8, 7.1, 8.0], "RPBE": [6.7, 7.8, 8.6], "range": [1.7, 1.4, 1.2], "range_without_RPBE": [0.8, 0.7, 0.6]}}, "backward": {"rev-vdW-DF2_zero_point_change_to_the_top_eV": 0.0, "rev-vdW-DF2_prefactor_over_the_top_at_300_°C_per_s": "6.6e+13", "log10_rate_constant_per_s": {"rev-vdW-DF2": [0.8, 3.2, 4.8], "r²SCAN+rVV10": [-1.7, 1.1, 3.0], "optB88-vdW": [1.8, 3.9, 5.5], "RPBE": [3.0, 5.0, 6.3], "range": [4.7, 3.9, 3.3], "range_without_RPBE": [3.5, 2.8, 2.5]}}}, "in_rev-vdW-DF2": {"apart": {"MoH(cyclo[CCHCHCHCH])(CO)3*": "Mo to 4 Mo; C to 2 Mo (×2); C to 1 Mo (×3); C to 3 Mo (×2); O to 2 Mo; O to 1 Mo; H to 2 Mo", "MoH(CO)3*": "Mo to 4 Mo; C to 3 Mo (×3); O to 1 Mo; O to 2 Mo; H to 2 Mo", "cyclo[CCHCHCHCH]*": "C to 2 Mo (×3); C to 1 Mo (×2)"}, "along_the_path": {"before": {"eV_against_the_top_on_the_structures_mesh": -0.48, "parting_Mo1–C2_Å": 2.17, "bonded": "Mo to 4 Mo; C to 1 Mo (×3); C to 2 Mo (×2); C to 3 Mo (×2); O to 2 Mo; O to 1 Mo; H to 1 Mo"}, "top": {"eV_against_the_top_on_the_structures_mesh": 0.0, "parting_Mo1–C2_Å": 2.93, "bonded": "Mo to 4 Mo; C to 2 Mo (×2); C to 1 Mo (×2); C to 3 Mo (×2); O to 2 Mo; H to 2 Mo"}, "after": {"eV_against_the_top_on_the_structures_mesh": -0.47, "parting_Mo1–C2_Å": 3.42, "bonded": "Mo to 4 Mo; C to 2 Mo (×3); C to 1 Mo (×2); H to 1 Mo; C to 3 Mo (×2); O to 2 Mo; H to 2 Mo"}}, "at_the_top": {"bonds_to_the_slab_Å": {"Mo1–Mo(s)": [2.54, 2.67, 3.02, 3.16], "C2–Mo(s)": [2.14, 2.51], "C3–Mo(s)": [2.31], "C7–Mo(s)": [2.34], "C9–Mo(s)": [2.3, 2.56], "C11–Mo(s)": [2.22, 2.24, 2.31], "O12–Mo(s)": [2.17, 2.38], "C15–Mo(s)": [2.1, 2.3, 2.3], "H17–Mo(s)": [1.98, 1.99]}, "own_bonds_Å": {"C2–C3": 1.45, "C3–C5": 1.45, "C5–C7": 1.42, "C2–C9": 1.49, "C7–C9": 1.45, "Mo1–C11": 2.05, "C11–O12": 1.35, "Mo1–C13": 2.04, "C13–O14": 1.16, "Mo1–C15": 2.38, "Mo1–O16": 2.14, "C15–O16": 1.29, "Mo1–H17": 1.9}, "bader_charge_e": -2.87, "bader_charges_e": {"Mo1": 1.11, "C2": -0.45, "C3": -0.19, "C5": -0.1, "C7": -0.15, "C9": -0.28, "C11": -0.19, "O12": -1.07, "C13": 0.82, "O14": -1.09, "C15": -0.04, "O16": -1.08}, "work_function_eV": {"clean": 4.84, "with_it": 4.77}, "d_band_centre_of_the_bonded_atoms_when_clean_eV": -0.2, "largest_move_of_a_slab_atom_Å": 0.17, "wavenumbers_cm-1": "63i 46 51 89 113 119 133 166 179 187 220 229 259 281 304 332 334 337 373 382 389 395 429 509 522 576 598 737 765 778 810 848 907 920 972 1020 1036 1061 1067 1098 1187 1198 1241 1250 1322 1359 1952 2806 3067 3088 3118", "structure_Å": "Mo1 0.00 0.00 2.08; C2 -2.19 -1.93 1.83; C3 -3.55 -1.84 2.33; H4 -4.03 -0.94 2.72; C5 -3.99 -3.19 2.59; H6 -4.97 -3.46 3.00; C7 -2.90 -4.09 2.49; H8 -2.90 -5.11 2.86; C9 -1.77 -3.35 1.97; H10 -0.72 -3.63 2.22; C11 1.96 0.09 1.49; O12 3.27 -0.04 1.82; C13 0.82 -0.86 3.74; O14 1.35 -1.38 4.63; C15 -0.67 2.22 1.55; O16 -0.88 1.83 2.76; H17 0.24 -1.76 1.40; Mo(s) -1.16 -1.31 0.06; Mo(s) -2.07 1.21 0.03; Mo(s) 1.58 -1.47 -0.03; Mo(s) 0.76 1.27 0.02; Mo(s) -3.91 -1.36 0.10; Mo(s) -3.02 -3.99 0.15; Mo(s) -0.26 -4.03 0.02; Mo(s) 3.39 1.21 0.05; Mo(s) 4.33 -1.35 0.14; Mo(s) -0.27 3.72 0.12"}}, "notes": ["Whatever has over nine atoms other than H is in a wider cell than the rest. Each energy is taken against its own cell's clean slab."], "doubts": ["Some of these results are doubtful; see the notes after them."], "notes_on_the_results": {"doubts": ["MoH(cyclo[CCHCHCHCH])(CO)3* has a ring that lies on the slab, and holds its Mo by only one carbon, so it's well on the way to splitting."]}, "run_times": ["a search for a fragment's poses with the learned potential PET-MAD (117 atoms): 1,129 s on 16 vCPUs (AMD EPYC).", "a search for a step's saddles with the learned potential PET-MAD (117 atoms): 2,481 s on 16 vCPUs (AMD EPYC).", "rev-vdW-DF2 search for a saddle and its ends in our DFT code, with the learned potential PET-MAD choosing the steps, 2 runs (117 atoms): 794 to 1,733 s each on 16 vCPUs (AMD EPYC).", "rev-vdW-DF2 relaxation of a slab in our DFT code (100 atoms): 112 s on 16 vCPUs (AMD EPYC).", "rev-vdW-DF2 single point on a slab in our DFT code, with a search for lower electronic states, 3 runs (100 to 117 atoms): 64 to 610 s each on 16 vCPUs (AMD EPYC).", "r²SCAN+rVV10 single point on a slab in our DFT code, with a search for lower electronic states, 2 runs (100 to 117 atoms): 253 to 638 s each on 16 vCPUs (AMD EPYC, Intel Xeon).", "optB88-vdW single point on a slab in our DFT code, with a search for lower electronic states, 2 runs (100 to 117 atoms): 78 to 156 s each on 16 vCPUs (AMD EPYC).", "RPBE single point on a slab in our DFT code, with a search for lower electronic states, 2 runs (100 to 117 atoms): 63 to 395 s each on 16 vCPUs (AMD EPYC, Intel Xeon).", "searches for saddles and their ends with a learned potential, and not DFT (117 atoms): 28 s on one shared H100.", "rev-vdW-DF2 force constants of an adsorbate by finite differences in our DFT code, 3 runs (117 atoms): 1,508 to 2,644 s each on 16 vCPUs (AMD EPYC, Intel Xeon)."]}